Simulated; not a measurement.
{"formula": "MnSe", "space_group": "Fm-3m", "property": "electronic permittivity and Born charges", "method": {"name": "HSE06 perturbation theory, with the ions held, on the structure from r²SCAN, in its magnetic order and averaged over that order's domains", "program": "dft", "known_error": "In our tests of HSE06 on 15 magnetic insulators, beside four in which it gave no value or didn't finish, the electronic permittivity was typically 6% from the measured one, and no crystal's mean error was much over 10%, except in two compounds of Eu, whose values were 20 and 51% too high."}, "notes": ["The indices and the reflectance, at normal incidence, hold well below the gap and above the vibrations, and the polarisability is by Clausius and Mossotti's relation.", "The structure's stability wasn't tested in HSE06.", "The remaining notes are on the crystal's structure and ground state.", "A real form can lie above another if it is made at high pressure or temperature. DFT can also misrank two forms, as r²SCAN puts rutile above anatase, and hcp Co above bcc.", "The competing phase MnSe in space group F-43m has its ions in tetrahedra, and isn't the usual form, which is rock salt.", "r²SCAN can choose the wrong magnetic order, or give one to a crystal that really has none."], "caution": "Some of these results are doubtful; see the notes after them.", "values": {"electronic_permittivity": 8.06, "refractive_index": 2.84, "principal_refractive_indices": [2.84, 2.84, 2.84], "birefringence": 0.0, "reflectance_below_the_gap": 0.23, "electronic_polarisability_Å3_per_formula_unit": 6.68, "electronic_permittivity_tensor": [[8.06, 0, 0], [0, 8.06, 0], [0, 0, 8.06]], "born_charges_e": [{"site": "Mn", "mean": 2.7}, {"site": "Se", "mean": -2.7}]}, "measured": ["Measured: electronic permittivity 8 (α, between 0.1 and 1.0 eV, infrared reflectivity dispersion analysis).", "Measured: refractive index 2.83 (extrapolated to infinite wavelength).", "Measured: refractive index 3.12 (at 589 nm)."], "structure": {"cell": {"a": 5.423}, "sites": [["Mn", "4a", 0, 0, 0], ["Se", "4b", 0.5, 0.5, 0.5]], "relaxed_in": "r²SCAN", "starting_structure": "a measured one from the Crystallography Open Database"}, "ground_state": {"method": "r²SCAN", "program": "dft", "energy_above_hull_meV_per_atom": 40, "magnetic_order": "antiferromagnetic"}, "notes_on_the_results": {"notes": ["Those differ slightly, which adds to the error of any difference between the runs, and can by itself fail a check.", "The field's first k-mesh was too coarse, so HSE06's response is from a finer one.", "The remaining notes are on the crystal's structure and ground state.", "The crystal lies 40 meV per atom above another structure of this formula, a measured one (COD 1010117) in space group F-43m.", "Without a U, the gap in r²SCAN of a compound with moments on an open d shell can be several times too narrow."]}, "run_times": {"this_property": ["HSE06 single point (4 atoms, 64 k-points, spin-polarised): 8 s on 16 vCPUs (Intel Xeon).", "HSE06 DFPT permittivity and Born charges with their ground state (4 atoms, 64 k-points, spin-polarised): 6.1 min on 16 vCPUs (Intel Xeon).", "PBEsol+U single point (4 atoms, 108 k-points, spin-polarised): 5 s on 4 vCPUs (AMD EPYC).", "PBEsol+U single point (4 atoms, 500 k-points, spin-polarised): 10 s on 4 vCPUs (Intel Xeon).", "PBEsol+U single point with band energies, 2 runs (4 atoms, 500 k-points, spin-polarised): 7 s (bands at 8 k-points) and 13 s (bands at 99 k-points) on 4 vCPUs (Intel Xeon).", "PBEsol+U DFPT permittivity and Born charges with their ground state (4 atoms, 64 k-points, spin-polarised): 33 s on 4 vCPUs (Intel Xeon).", "PBEsol+U DFPT permittivity and Born charges with their ground state (4 atoms, 196 k-points, further k-points of its own for the field's response, spin-polarised): 58 s on 4 vCPUs (Intel Xeon).", "HSE06 DFPT permittivity and Born charges with their ground state (4 atoms, 256 k-points, further k-points of its own for the field's response, spin-polarised): 3.2 min on 32 vCPUs (Intel Xeon).", "Together these used 3.5 vCPU-hours."]}}